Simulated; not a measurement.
{"formula": "Hf2MnPt", "space_group": "P4/mmm", "property": "plasma frequency and Fermi velocity", "method": {"name": "r²SCAN", "program": "The DFT code and BoltzTraP2 26.3.1", "known_error": "In our tests on 28 metals, its plasma frequencies missed the measured ones by 13% in the median and were mostly too high, most of all in the magnets Fe and FeSn, at 1.7 and 2.6 times the measured."}, "notes": ["BoltzTraP2 interpolated the bands from 288 irreducible k-points. The sums over the Fermi surface are at 300 K, without spin–orbit coupling. The plasma frequency is Drude's, unscreened. All electrons are taken to have one mean free path λ, which isn't calculated. Correlations that make electrons heavier are left out."], "structure": {"cell": {"a": 3.261, "c": 6.327}, "sites": [["Hf", "2g", 0, 0, 0.2375], ["Mn", "1c", 0.5, 0.5, 0], ["Pt", "1d", 0.5, 0.5, 0.5]], "relaxed_in": "r²SCAN", "starting_structure": "a calculated one from the Alexandria database"}, "values": {"plasma_frequency_eV": 4.46, "rms_fermi_velocity_1e5_m_per_s": 5.49, "resistivity_times_mean_free_path_1e-16_ohm_m2": 14.7, "lowest_plasma_frequency_eV": 3.6, "highest_plasma_frequency_eV": 4.83, "resistivity_times_mean_free_path_along_best_axis_1e-16_ohm_m2": 13.4, "resistivity_times_mean_free_path_along_worst_axis_1e-16_ohm_m2": 18.1}, "ground_state": {"method": "r²SCAN", "program": "dft", "energy_above_hull_meV_per_atom": 94, "magnetic_order": "none"}, "notes_on_the_results": {"notes": ["The plasma frequency is 4.83 eV in the ab plane and 3.60 along c, with a root mean square of 4.46. On their own k-mesh, these sums have 0.43 states per eV and atom at the Fermi level.", "The resistivity times λ is 13.4 × 10⁻¹⁶ Ω m² in the ab plane and 18.1 along c, with a harmonic mean of 14.7."]}, "run_times": {"this_property": ["r²SCAN single point with band energies, 3 runs (4 atoms, 648 k-points): from 8 s (bands at 108 k-points) to 16 s (bands at 320 k-points) on 4 vCPUs (AMD EPYC), summing to 36 s.", "BoltzTraP2, band interpolation and Boltzmann transport, 2 runs (4 atoms): 8 s (3 bands, 108 irreducible k-points) and 10 s (4 bands, 288 irreducible k-points) on 4 vCPUs (AMD EPYC).", "Together these used 3.6 vCPU-minutes."]}}